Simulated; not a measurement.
{"formula": "Ba6PdN2", "space_group": "C2/m", "property": "relaxed structure and formation energy", "method": {"name": "r²SCAN+rVV10", "program": "dft"}, "notes": ["A learned potential took the relaxation's first steps, and DFT finished it. No distortion of lower symmetry was looked for, except any that an order of spins or orbitals brings, so the crystal may be unstable against one.", "The hull is built from a list of measured and predicted phases of these elements, in the same method. Most of those were relaxed by a learned potential and then loosely by DFT, which in a few left the potential's cell as it was.", "In our tests the cohesive energies of 22 transition metals missed by 0.4 eV per atom on average, and a compound carries its elements' errors in proportion.", "The states at the Fermi level are averaged over about 0.1 eV.", "A label such as Ba1 counts that element's sites, in the structure's order.", "The formation energy is relative to bcc Ba, fcc Pd (ferromagnetic in r²SCAN+rVV10, unlike the real metal; the moments lower that metal by about 10 meV per Pd atom) and N₂ molecules.", "Our list of phases has no other structure of this formula, so none was compared."], "caution": "Some of these results are doubtful; see the notes after them.", "structure": {"cell": {"a": 15.244, "b": 4.804, "c": 10.171, "beta": 103.33}, "sites": [["Ba", "4i", 0.1102, 0, 0.736], ["Ba", "4i", 0.1793, 0, 0.3919], ["Ba", "4i", 0.3659, 0, 0.8961], ["Pd", "2a", 0, 0, 0], ["N", "4i", 0.2525, 0, 0.6595]], "relaxed_in": "r²SCAN+rVV10", "before_relaxation": {"source": "a calculated one from the Alexandria database", "space_group": "C2/m", "cell": {"a": 15.461, "b": 4.833, "c": 10.483, "beta": 101.65}, "sites": [["Ba", "4i", 0.1114, 0, 0.7416], ["Ba", "4i", 0.1794, 0, 0.3966], ["Ba", "4i", 0.365, 0, 0.8941], ["Pd", "2a", 0, 0, 0], ["N", "4i", 0.2539, 0, 0.6591]]}}, "values": {"formation_energy_eV_per_atom": -0.46, "energy_above_hull_meV_per_atom": 103, "cohesive_energy_eV_per_atom": 3.5, "band_gap_eV": 0.0, "states_at_fermi_level_per_eV_per_atom": 0.39, "unenhanced_sommerfeld_coefficient_mJ_per_K2_per_mol_of_atoms": 0.93, "density_g_per_cm3": 4.39, "volume_Å3_per_atom": 40.26, "magnetic_order": "ferromagnetic", "kind_of_order_is_decided_in_this_method": false, "net_moment_μB_per_formula_unit": 0.54, "dimensions_of_bonding": 3, "is_polar": false, "nearest_neighbours_Å": {"Ba–N": 2.47, "Ba–Pd": 3.17}, "neighbours": {"Ba1": "1 N at 2.47 Å and 1 Pd at 3.48 Å (N–Ba–Pd 149°)", "Ba2": "3 N (1 at 2.69 and 2 at 2.72 Å) [BaN₃, with angles of 96 and 124°]", "Ba3": "1 N at 2.62 Å and 2 Pd at 3.17 Å", "Pd": "6 Ba (4 at 3.17 and 2 at 3.48 Å) [octahedron, angles 82 to 98°]", "N": "5 Ba at 2.47 to 2.72 Å [NBa₅ trigonal bipyramid]"}, "shortest_distances_of_other_pairs_Å": {"Ba–Ba": 3.61}, "lowest_mixture_of_other_formulas": [{"formula": "Ba2N", "space_group": "R-3m", "share_of_atoms": 0.667, "formation_energy_eV_per_atom": -0.637, "structure_is_from": "the Materials Project"}, {"formula": "Ba2Pd", "space_group": "R3m", "share_of_atoms": 0.333, "formation_energy_eV_per_atom": -0.415, "structure_is_from": "OQMD"}], "energy_above_that_mixture_meV_per_atom": 103}, "notes_on_the_results": {"notes": ["Through their 1 N, Ba1 and Ba3 each share corners with 4 Ba (Ba–N–Ba 89 to 164°). Through its 3 N, Ba2 shares edges with 2 Ba, and corners with 8 Ba (Ba–N–Ba 89 to 164°). That count leaves out Pd.", "The magnetic order is undecided, since no order with opposed spins was tried. DFT often gives a metal weak moments that the real one lacks, so this one's may not be real."], "on_the_method": {"known_error": "On compounds with a large volume per atom in our tests, it missed measured formation enthalpies by 0.06 eV per atom and volumes by 1.7% on average. Its competing phases and elements may have used any of our builds. Put on one zero, their energies agreed within 0.13 meV per atom in nine of ten, but about one magnetic run in fifty ended in another state."}}, "run_times": {"relaxation_and_ground_state": ["The learned potential PET-MAD, first guess at the structure, which DFT may not use (9 atoms): 14 s on 4 vCPUs (Intel Xeon).", "r²SCAN+rVV10 single point, 2 runs (9 atoms): 13 s (108 k-points, light settings) and 30 s (30 k-points, spin-polarised) on 4 vCPUs (Intel Xeon).", "r²SCAN+rVV10 single point, 2 runs (9 atoms, 108 k-points, spin-polarised, light settings): 9 to 13 s each on 16 vCPUs.", "r²SCAN+rVV10 relaxation, 4 runs (9 atoms): from 16 s (120 k-points, 6 steps) to 38 s (120 k-points, spin-polarised, 7 steps) on 16 vCPUs (AMD EPYC), summing to 1.8 min.", "r²SCAN+rVV10 single point with band energies (9 atoms, 288 k-points, bands at 218 k-points, spin-polarised): 40 s on 16 vCPUs (AMD EPYC).", "Together these used 49 vCPU-minutes."]}}